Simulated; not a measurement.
{"property": "binding of a point defect to a dislocation", "host": "Si", "host_structure": "diamond-cubic", "dislocation": "90° Shockley partial", "burgers_vector": "1/6⟨112⟩, 2.22 Å long", "line": "⟨110⟩", "glide_plane": "{111}", "form": "glide set, with the single-period reconstruction, which in r²SCAN lies 0.06 eV/Å above the lowest form found", "defect": "interstitial Ga", "series": ["Interstitials at the 90° Shockley partial (single period) in Si, by defect", "Interstitial Ga at the dislocations of Si, by dislocation", "Interstitial Ga at the 90° Shockley partial (single period) in diamond-cubic elements, by host"], "definition": "The defect's energy in the perfect crystal less that at its best place found at the core, each over the same cell without it, so that a positive value means attraction. The defect is defined by the atoms added and removed, and may take any shape. The main value has the Fermi level at the middle of each method's own gap, and on each side the charge that HSE06 makes stable there, among those found. The cores' own bands keep their filling.", "cell": "A periodic cell of 576 atoms, 15.4 Å long along the line, has two straight dislocations of opposite sign, joined by a ribbon of intrinsic stacking fault. Each lies 19 Å from the nearest other, and the cell was strained to cancel its mean stress, except along the line. One dislocation takes the defect.", "method": "Plane-wave PAW DFT in our DFT code, at 0 K, with no vibrations or spin–orbit coupling. Every run has a cutoff of 330 eV (the middle of its fade, and below the program's default for many elements) and Gaussian smearing of 0.01 eV. r²SCAN relaxed the structures, at its own lattice. The values in HSE06 and a dielectric-dependent r²SCAN hybrid (8.5% exact exchange, which is 1/ε∞ in r²SCAN) are single points on those. Each supercell's energy follows our DFT code's search for lower electronic states, magnetic ones included. The reference is a perfect supercell of 576 atoms with the same length along the line. Forces are under 0.02 eV/Å, at the k-point (¼, ¼, ¼). Charged cells have Kumagai and Oba's correction, with r²SCAN's static permittivity (a mean of 11.7), and the two cells are aligned by the potential at the atoms farthest from the cores. A charge counts only where our own test finds its carriers bound to the defect, and not spread through the cell or along a core. A carrier that only a hybrid's own relaxation would trap is missed.", "search": "At the core the learned potential PET-MAD made 96 relaxations, from unlike hollows and other places and from random leaps. At each charge of the main search another learned potential relaxed 76 starts. In 248 more in all, the interstitial had changed places with a near atom. DFT relaxed 39 structures: the lowest of those, and at other charges its own lowest. The perfect crystal was searched likewise, with 11 in DFT.", "known_errors": "This kind of calculation missed its small check against measurements. In Si, r²SCAN binds neutral O 44% and neutral B 90% more strongly than measured, and neutral Au 53% more weakly, though measurements average over sites. A weaker check of sites, mostly against images of nitride alloys, passed with 9 of 10: in eight cases in GaN, AlN and diamond (four from one experiment) r²SCAN puts the solute on the observed side of the core, as its size alone would, and in GaN it picks the dislocation that gathers more Al, but not the one that gathers more Mg. Binding energies in other hosts, and the charge levels, are unchecked. In 15 repeats, a cell with 1.8 times the atoms changed r²SCAN's binding by 0.025 eV (3%) on average, and by up to 0.08 eV (20%) for a charged dopant in GaAs. In 5, a longer line changed it by 0.016 eV (1%) on average. In 29 random cases, two searches from different seeds, one twice as wide and neither with exchanges of atoms, gave main values within 0.05 eV in 25. For a vacancy and an interstitial in SiC they differed by 0.6 and 0.7 eV (19 and 66%). In 6 cases the energy at some charge differed by over 0.1 eV, so the other charges and the levels are less sure. On 67 bindings in 14 semiconductors, r²SCAN in VASP differed by 0.024 eV (2%) on average, and at most by 0.18 eV (43%), for Cu in InP. That leaves out five in which VASP ended in another spin state, and those in which it gave no value. In 58 tests of r²SCAN, PBEsol and RPBE on small cells, these settings gave forces within 0.5% of those at 600 eV with the default cores.", "doubts": ["Some of these results are doubtful; see the notes after them."], "charge": {"at_the_core": 0, "in_the_perfect_crystal": 1}, "binding_energy_eV": {"r²SCAN": 1.02, "HSE06": 0.97, "dielectric-dependent r²SCAN hybrid": 1.04}, "agreement": "All find attraction. They span 0.07 eV, or 7% of their mean size.", "by_charge": {"+3": {"r²SCAN at the core": "leaves holes in a band", "r²SCAN in the perfect crystal": "leaves holes in a band"}, "+1": {"r²SCAN at the core": "5 Si at 2.35–2.92 Å, 0.0 μB", "r²SCAN in the perfect crystal": "10 Si at 2.48–2.79 Å, 0.0 μB", "binding_eV": {"r²SCAN": 0.9, "HSE06": 0.92}}, "0": {"r²SCAN at the core": "5 Si at 2.37–2.68 Å, 1.0 μB", "r²SCAN in the perfect crystal": "leaves electrons in a band"}, "−1": {"r²SCAN at the core": "5 Si at 2.43–2.93 Å, 0.0 μB", "r²SCAN in the perfect crystal": "5 Si at 2.32–2.64 Å, 0.0 μB, and metastable, as freeing carriers to a band gains 0.50 eV"}, "−2": {"r²SCAN at the core": "5 Si at 2.43–3.02 Å, 1.0 μB, but not stable while the clean core is neutral, so the core itself may hold these carriers", "r²SCAN in the perfect crystal": "not calculated"}, "−3": {"r²SCAN at the core": "leaves electrons in a band", "r²SCAN in the perfect crystal": "leaves electrons in a band"}}, "charge_levels": {"about": "Transitions between the charges that count, in eV above the perfect crystal's valence edge, so with no shallow, hydrogen-like ones. HSE06 has only the charges that r²SCAN makes stable, or nearly so, in or near its gap, at the core or in the crystal. The core's are given only within the window in which the clean core stays neutral, as judged by the clean array's bands and by opening a bond to trap two carriers.", "r²SCAN": {"crystal's_gap": 0.77, "in_the_perfect_crystal": "none found", "window": [0.08, 0.59], "at_the_core": {"+1/0": 0.27, "0/−1": 0.44}, "binding_eV_with_the_Fermi_level_at_the_window's_ends": [0.9, 1.37]}, "HSE06": {"crystal's_gap": 1.15, "in_the_perfect_crystal": "none found", "window": [0.1, 0.98], "at_the_core": {"+1/0": 0.53, "0/−1": 0.68}, "binding_eV_with_the_Fermi_level_at_the_window's_ends": [0.92, 1.67]}}, "by_place": {"about": "r²SCAN's binding at each unlike place that it relaxed, with the charge +1 there and in the perfect crystal.", "columns": ["x from the core's middle (Å)", "y", "the clean site's volume (% over the crystal's)", "nearest atoms", "binding (eV)"], "rows": [[0.9, 0.1, 0.7, "5 Si at 2.35–2.92 Å", 0.9], [-0.6, 0.0, 1.1, "4 Si at 2.33–2.65 Å", 0.89], [0.4, -0.7, -0.5, "9 Si at 2.46–3.02 Å", 0.83], [0.1, 1.2, 1.8, "7 Si at 2.49–2.71 Å", 0.79], [-0.3, 1.7, 3.9, "9 Si at 2.51–3.07 Å", 0.78], [3.2, 1.5, 1.8, "10 Si at 2.48–3.05 Å", 0.71], [-2.6, -0.5, -0.2, "4 Si at 2.31–2.81 Å", 0.68]]}, "structures_in_r²SCAN": {"about": "Of the main states. Atoms are given in Å from the guest, with z along the line, and at the core y normal to {111}. The crystal's nearest neighbours are 2.36 Å apart. An interstitial's clean site is the six nearest atoms of the clean cell. A Löwdin charge depends on its basis, and suits only a comparison of the two places.", "clean_core": {"period_ang": 3.85, "in_7.70_ang_of_line": {"rings_of_3_4_5_or_7_atoms": {"5": 2, "7": 6}, "atoms_without_their_four_usual_neighbours": {}}, "shortest_and_longest_bonds_ang": {"Si–Si": [2.31, 2.45]}, "least_and_greatest_bond_angle_deg": [97, 134]}, "at_the_core": {"ang_from_the_core's_middle": 0.9, "side": "level with its middle", "clean_site's_Voronoi_volume_percent_over_the_crystal's": 0.7, "electron's_potential_energy_at_the_clean_site_over_the_far_atoms'_eV": -0.12, "nearest_atoms": "5 Si at 2.37–2.68 Å", "host_atoms_that_moved_over_0.3_bonds": 1, "Lowdin_charge_e": -0.07, "moment_added_to_the_cell_muB": 1.0, "guest's_Hirshfeld_moment_muB": 0.08, "atoms": ["Ga 0.00 0.00 0.00", "Si 0.17 -0.92 2.17", "Si -2.15 -0.79 -0.72", "Si 1.95 0.33 -1.37", "Si 0.17 -0.92 -2.44", "Si 0.98 2.43 -0.53", "Si -3.15 0.06 1.24", "Si -0.24 3.06 1.47", "Si 0.80 -3.12 1.59", "Si -2.05 -0.92 3.03", "Si -2.61 2.38 1.39", "Si -2.31 -3.13 -0.55", "Si 3.85 -0.69 -0.42", "Si -0.25 3.17 -2.42", "Si -2.96 0.09 -2.71", "Si 0.85 -3.16 -2.35", "Si 1.37 0.09 3.84"]}, "in_the_perfect_crystal": {"nearest_atoms": "10 Si at 2.48–2.79 Å", "host_atoms_that_moved_over_0.3_bonds": 0, "Lowdin_charge_e": -0.04, "moment_added_to_the_cell_muB": 0.0, "charge_correction_eV": 0.06, "atoms": ["Ga 0.00 0.00 0.00", "Si -1.18 0.83 -2.02", "Si -1.17 0.83 2.02", "Si 2.34 0.83 0.00", "Si 0.00 -2.48 0.00", "Si 2.27 -1.60 0.00", "Si 1.13 1.61 -1.96", "Si -1.14 -1.60 -1.96", "Si 1.13 1.61 1.97", "Si -1.14 -1.60 1.96", "Si -2.27 1.61 0.00"]}}, "notes_on_the_results": {"doubts": ["With the guest taken out again, the dislocation relaxed up to 0.42 eV below the clean cell in r²SCAN. In every method such a fall is taken off the binding of each state whose core has changed in that way, which the main one's hasn't. A state that is only about halfway there is unsure by the whole fall, and a level includes any difference between its two charges' falls."]}, "run_times": ["r²SCAN relaxation of the host alone in the dipole's cell, with a search for lower electronic states, in our DFT code (576 atoms): 340 s on 32 vCPUs (AMD EPYC).", "a search of a defect's sites and shapes, with the learned potential PET-MAD, 2 runs (576 atoms): 298 to 466 s each on 16 vCPUs (AMD EPYC, Intel Xeon).", "r²SCAN relaxation of the defect in the dipole's cell, with a search for lower electronic states, in our DFT code, 39 runs (577 atoms): 26 to 129 s each on one H100.", "relaxations with a learned potential, and not DFT, 17 runs (577 atoms): 6 to 17 s each on one shared H100.", "r²SCAN relaxation of the host after the guest has left, in the dipole's cell, with a search for lower electronic states, in our DFT code, 13 runs (576 atoms): 25 to 139 s each on one H100.", "HSE06 single point of the defect in the dipole's cell, with a search for lower electronic states, in our DFT code, 4 runs (577 atoms): 47 to 52 s each on one H100.", "HSE06 single point of the host alone in the dipole's cell, with a search for lower electronic states, in our DFT code (576 atoms): 47 s on one H200.", "r²SCAN relaxation of carriers that the clean core traps, in the dipole's cell, with a search for lower electronic states, in our DFT code, 2 runs (576 atoms): 328 to 1,663 s each on 32 vCPUs (AMD EPYC).", "dielectric-dependent r²SCAN hybrid single point of the defect in the dipole's cell, with a search for lower electronic states, in our DFT code (577 atoms): 65 s on one H100.", "dielectric-dependent r²SCAN hybrid single point of the host alone in the dipole's cell, with a search for lower electronic states, in our DFT code (576 atoms): 59 s on one H200.", "r²SCAN relaxation of the host alone in the perfect supercell, with a search for lower electronic states, in our DFT code (576 atoms): 321 s on 32 vCPUs (AMD EPYC).", "r²SCAN relaxation of the defect in the perfect supercell, with a search for lower electronic states, in our DFT code, 11 runs (577 atoms): 26 to 64 s each on one H100.", "HSE06 single point of the defect in the perfect supercell, with a search for lower electronic states, in our DFT code, 2 runs (577 atoms): 47 to 56 s each on one H100.", "HSE06 single point of the host alone in the perfect supercell, with a search for lower electronic states, in our DFT code (576 atoms): 47 s on one H100.", "dielectric-dependent r²SCAN hybrid single point of the defect in the perfect supercell, with a search for lower electronic states, in our DFT code (577 atoms): 60 s on one H100.", "dielectric-dependent r²SCAN hybrid single point of the host alone in the perfect supercell, with a search for lower electronic states, in our DFT code (576 atoms): 56 s on one H200."]}